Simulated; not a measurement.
{"formula": "EuAs2O6", "space_group": "P-31m", "property": "orbital make-up of the electronic states", "method": {"name": "r²SCAN, with Löwdin's projections of the states", "program": "our DFT code", "known_error": "In our tests on 61 crystals, our DFT code and VASP agreed within 0.05 eV on a centre and 1 point on a share nine times in ten, but another choice of orbitals often changes a share by 10 to 60% of itself, and typically moves a centre by 0.1 eV, or by 0.3 for an early metal's d and 0.7 for a metal's p."}, "notes": ["Our DFT code projects the states on free atoms' orbitals, made orthogonal by Löwdin's method, and our own script averages over energy, so counts and shares are approximate.", "A shell's centre is the mean energy of the middle 80% of its filled states, over all its element's atoms, and its marks are the means around their 10% and 90% points. Its count includes its share of the bonds, so a formally empty shell has one too.", "Energies are from the Fermi level, and states are counted down to −12 eV, or −17 for As 4s. A shell may have gaps between its marks, so its centre is a mean and needn't be a level. Weight in a distant band can pull a mark far out, and the centre too.", "Densities of states are of both spins, and are converged to about 5%, except beside narrow peaks and in dips. Those at the Fermi level are averaged over about 0.1 eV, so beside a steep edge they take in its tail.", "The rest of the states lies in shells that aren't named, such as most elements' outer s, or in no orbital, as between the atoms. Most metals' empty p shells aren't projected on, so their neighbours' counts and shares take in part of that weight.", "The d shell of Eu is wide enough to take in part of the neighbours' states, so its weight in the filled states and at the Fermi level can be too high.", "These states are calculated without spin–orbit coupling, which would split Eu 4f.", "The remaining notes are on the crystal's structure and ground state.", "r²SCAN can make the volume of a compound of divalent Eu 5% too small.", "Going by its formulas, the lowest mixture of competing phases holds more trivalent Eu than the crystal does. r²SCAN binds that ion too weakly, and so puts the crystal too low against that mixture, by up to about 70 meV per atom.", "r²SCAN can choose the wrong magnetic order in a metal."], "caution": "Some of these results are doubtful; see the notes after them.", "structure": {"cell": {"a": 4.901, "c": 5.372}, "sites": [["Eu", "1a", 0, 0, 0], ["As", "2d", "1/3", "2/3", 0.5], ["O", "6k", 0.3822, 0, 0.3062]], "relaxed_in": "r²SCAN", "starting_structure": "a calculated one from the Open Quantum Materials Database"}, "values": {"filled_shells": {"Eu 5d": {"electrons_per_atom": 0.7, "centre_eV": -6.82, "lower_mark_eV": -9.7, "upper_mark_eV": -5.2}, "Eu 4f": {"electrons_per_atom": 6.9, "centre_eV": -0.14, "lower_mark_eV": -0.2, "upper_mark_eV": 0.0}, "As 4s": {"electrons_per_atom": 0.7, "centre_eV": -13.46, "lower_mark_eV": -15.3, "upper_mark_eV": -10.0}, "As 4p": {"electrons_per_atom": 1.2, "centre_eV": -9.35, "lower_mark_eV": -10.7, "upper_mark_eV": -7.4}, "O 2p": {"electrons_per_atom": 4.7, "centre_eV": -6.52, "lower_mark_eV": -9.8, "upper_mark_eV": -4.9}}, "states_at_the_fermi_level_per_eV_per_atom": null, "mean_states_per_eV_per_atom_in_ranges_from_the_fermi_level": {"−1.5 to 0 eV": 0.52, "−0.3 to 0 eV": 2.58, "0 to 0.3 eV": 0.052, "0 to 1.5 eV": 0.23}, "shares_at_the_fermi_level_percent": {"Eu 4f": 97, "O 2p": 2, "As 4s": 1, "the rest": 1}, "states_at_the_fermi_level_per_eV_per_atom_of_its_element": null}, "ground_state": {"method": "r²SCAN", "program": "our DFT code", "energy_above_hull_meV_per_atom": 48, "magnetic_order": "ferromagnetic", "kind_of_order_is_decided_in_this_method": false}, "notes_on_the_results": {"notes": ["What a shell has below the lowest energy that is counted, as in the 2s bands of N, O and F, is left out, so its count can be short. That limit may run through a band here, so the marks and centres of As 4p may depend on it.", "No value is given for the states at the Fermi level, since the states vary too steeply with energy there for an average to describe them.", "Within 1.5 eV of the Fermi level the density of states, per eV and atom and averaged over about 0.1 eV, is highest (2.86) at −0.15 eV. It stays above half of that from −0.28 to −0.03 eV. Unaveraged, it is under 0.002, as in a gap or a very light band, from about −4.58 to −0.48 eV.", "The remaining notes are on the crystal's structure and ground state.", "Another structure of this formula, one built by analogy with a form of SrAs₂O₆, in space group P6_3/mcm, lies 6 meV per atom below the crystal.", "The magnetic order is undecided, since the lowest states are too close to rank with confidence.", "r²SCAN puts europium's filled 4f states too high, which often closes a gap, and then makes its magnetic order unreliable. In that functional the crystal's electrons nearly fill whole bands, so the real one may well be a semiconductor."]}, "run_times": {"this_property": ["Our DFT code, r²SCAN single point with density of states (9 atoms, 567 k-points, 3,072-point k-mesh for the density of states, spin-polarised): 3.0 min on 16 vCPUs (Intel Xeon)."]}}